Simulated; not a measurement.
{"formula": "TiVSb", "space_group": "Pmmn", "property": "magnetocrystalline anisotropy and orbital moments", "method": {"name": "r²SCAN with spin–orbit coupling, in the projected form, by second variation, summed by tetrahedra", "program": "dft", "known_error": "On 20 ferromagnetic metals in our tests, given their measured structures and orders, it had the measured easy direction for 16 and the anisotropy constant within a factor of two for 10, but another order can reverse its sign. r²SCAN has no unique form for spins that can tilt. On 60 random magnets with small cells, in the DFT code but with smearing, older PAW data and coarser k-meshes, the spin–orbit part in its multicollinear form, which we trust less, differed from the projected form's by a median of 21%, and had the other sign for 6. In the projected form, second variation came within 10% of self-consistent runs for 56 of the 58 of those that had both."}, "notes": ["In the calculated order, spins are opposed in all of the V–V pairs at 2.77 Å and in none at 3.61 Å. The real crystal's pattern can be another.", "The anisotropy is for 0 K, and includes the dipolar energy. We haven't tested the orbital moments against measurements.", "The remaining notes are on the crystal's structure and ground state.", "r²SCAN's large moments on V made several metals' volumes over 5% too large in our tests."], "caution": "The crystal's structure or ground state is in some doubt; see the notes after the results.", "structure": {"origin_choice": 2, "cell": {"a": 3.607, "b": 4.18, "c": 7.129}, "sites": [["Ti", "2a", 0.25, 0.25, 0.1644], ["V", "2b", 0.25, 0.75, 0.5168], ["Sb", "2a", 0.25, 0.25, 0.7743]], "relaxed_in": "r²SCAN", "starting_structure": "a calculated one from the Alexandria database"}, "values": {"anisotropy_constant_MJ_per_m3": 0.26, "anisotropy_energy_meV_per_magnetic_atom": 0.088, "easy_axis": "c", "hard_axis": "b", "direction_is_clear_of_the_k_point_error": true, "orbital_moments_μB": {"spins along c": {"Ti": -0.012, "V": -0.018}, "spins along a": {"Ti": -0.008, "V": -0.013}}}, "ground_state": {"method": "r²SCAN", "program": "dft", "energy_above_hull_meV_per_atom": 20, "magnetic_order": "antiferromagnetic"}, "notes_on_the_results": {"notes": ["Spin–orbit coupling is added to the collinear state by second variation. In r²SCAN the spin moments within atomic spheres are Ti ±0.62, V ±1.53, Sb ±0.04 μB. The magnetic atoms are taken to be those of V.", "The easiest direction is c. Spins along a cost 0.088 meV per magnetic atom more, and along b, the hardest, 0.131. The barrier between the first two is K = 0.263 MJ/m³, to within about 0.047 from the k-points and how they are summed.", "In meV per magnetic atom, the energy along a less that along c is made of +0.072 from spin–orbit coupling in second variation with smearing, +0.007 from removing the smearing and +0.009 from the dipolar fields between the atoms (without a sample's shape). Half the change in each element's spin–orbit energy is Ti +0.030, V +0.039, Sb +0.000. That splits what two elements cause together equally between them, and would add up to the first part if second order were exact.", "Orbital moments are means over a site's atoms, projected on orthogonalised (Löwdin) atomic orbitals, in second variation, and positive where parallel to the atom's spin.", "The dipolar part is summed over the spin density of the run without spin–orbit coupling. It leaves out each atom's field on itself, taking an atom to be all the points that lie nearest to it. With touching spheres as the atoms, it would be +0.010 meV per magnetic atom, in place of +0.009.", "In its projected form, r²SCAN sees the spin density only along the direction that is being tested, so a tilt of the spins away from that direction has no exchange field.", "The finest k-mesh has 12,150 points. The directions' energies are summed on it by tetrahedra, which have no smearing but converge more slowly with the k-mesh. The density, the spin and orbital moments and the elements' shares have a Gaussian smearing of 0.1 eV. The PAW data and the cutoff, of 429 eV, are the defaults of the DFT code.", "The remaining notes are on the crystal's structure and ground state.", "Only some starts reach its moments, and DFT often gives such a metal moments that the real one lacks, so this one's may not be real."]}, "run_times": {"this_property": ["r²SCAN single point (6 atoms, 450 k-points, spin-polarised): 29 s on 4 vCPUs (Intel Xeon).", "NumPy and SciPy, dipolar sum over the spin density: 3 s on 4 vCPUs (Intel Xeon).", "r²SCAN single point with force-theorem magnetic anisotropy, continued from the converged state, 2 runs (6 atoms, 450 k-points, spin-polarised): 4.1 min (3,600-point k-mesh for the non-self-consistent bands) and 9.0 min (12,150-point k-mesh for the non-self-consistent bands) on 4 vCPUs (Intel Xeon).", "Together these used 54 vCPU-minutes."]}}